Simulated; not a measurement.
{"formula": "C14H28N2O12Zn", "space_group": "P-1", "property": "refractive index and optical absorption", "method": {"name": "r²SCAN+rVV10 by independent particles, moved to HSE06's gap, without excitons, local fields, phonons or spin–orbit coupling", "program": "dft", "known_error": "In our tests on 54 crystals with direct gaps over 1.2 eV, it missed the refractive index measured below the gap by 3% on average, while Abbe numbers were about a quarter too high, and absorption near the edge was often only half the measured."}, "notes": ["Local fields would lower the index and the absorption most for light polarised perpendicular to its chains.", "Coordinates of k are in the reciprocal axes of the conventional cell.", "The remaining notes are on the crystal's structure and ground state.", "The gap in r²SCAN+rVV10 is typically 20 to 30% too narrow, by our tests."], "values": {"refractive_index_at_long_wavelengths": 1.65, "electronic_permittivity": 2.72, "refractive_index_at_589_nm": 1.68, "refractive_index_at_589_nm_by_polarisation": {"at 16° from a": 1.5, "at 37° from b": 1.7, "at 45° from c": 1.82}, "birefringence_at_long_wavelengths": 0.286, "birefringence_at_589_nm": 0.32, "abbe_number": 31, "onset_of_direct_absorption_at_1_per_μm_eV": 4.43, "onset_above_band_gap_eV": 0.23, "onset_of_direct_absorption_at_10_per_μm_eV": 5.03, "direct_absorption_at_589_nm_per_μm": 0, "efficiency_of_an_ideal_solar_cell_0.5_μm_thick_by_direct_absorption_percent": 0.0}, "structure": {"cell": {"a": 6.859, "b": 7.723, "c": 9.69, "alpha": 79.41, "beta": 87.37, "gamma": 70.91}, "sites": [["N", "2i", 0.0409, 0.8051, 0.1882], ["H", "2i", 0.0652, -0.0183, 0.6981], ["H", "2i", 0.0945, 0.1822, 0.4771], ["H", "2i", 0.1145, 0.353, 0.3014], ["H", "2i", 0.1381, 0.5754, 0.0913], ["H", "2i", 0.2418, 0.1933, 0.0174], ["H", "2i", 0.2454, 0.0882, 0.1723], ["H", "2i", 0.3053, 0.7638, 0.8693], ["H", "2i", 0.3984, 0.816, 0.9984], ["H", "2i", 0.3597, 0.4049, 0.5877], ["H", "2i", 0.3742, 0.3827, 0.8411], ["H", "2i", 0.39, 0.6236, 0.3654], ["H", "2i", 0.4155, 0.9025, 0.4073], ["H", "2i", 0.4381, 0.1745, 0.812], ["H", "2i", 0.5069, 0.0552, 0.3343], ["Zn", "1a", 0, 0, 0], ["C", "2i", 0.0097, 0.5634, 0.4349], ["C", "2i", 0.022, 0.1308, 0.6926], ["C", "2i", 0.0391, 0.2453, 0.5684], ["C", "2i", 0.0756, 0.4981, 0.3096], ["C", "2i", 0.0893, 0.6224, 0.19], ["C", "2i", 0.3996, 0.6403, 0.6512], ["C", "2i", 0.4748, 0.476, 0.576], ["O", "2i", 0.1525, 0.1582, 0.0926], ["O", "2i", 0.2871, 0.8627, 0.9269], ["O", "2i", 0.3435, 0.6051, 0.7767], ["O", "2i", 0.3975, 0.7992, 0.5892], ["O", "2i", 0.3991, 0.2504, 0.8859], ["O", "2i", 0.4314, 0.9734, 0.3148]], "relaxed_in": "r²SCAN+rVV10", "starting_structure": "a measured one from the Crystallography Open Database"}, "ground_state": {"method": "r²SCAN+rVV10", "program": "dft", "energy_above_hull_meV_per_atom": 96, "magnetic_order": "none"}, "notes_on_the_results": {"notes": ["Every transition is moved up by 1.27 eV, which makes the least direct gap 4.24 eV, as in HSE06. The band gap in HSE06 is 4.20 eV, and without phonons nothing is absorbed between the two.", "The transition across r²SCAN+rVV10's least direct gap, at the zone-boundary point k = (0, 0.5, 0.5), is forbidden or nearly so: its Kane energy 2|p|²/m is under 0.01 eV. The first transition at that point whose mean Kane energy is 1 eV or more lies 0.86 eV higher.", "Some polarisation reaches 1 per μm at 4.27 eV, and at 4.46 eV all of them do, a spread of 0.19 eV. The first polarisation lies at 48° from c and the last at 13° from a, 45° apart. In between, the strongest absorption falls back to 0.49 per μm, at 4.40 eV.", "Up to 11 eV, the mean ε₂, smoothed, has peaks of 3.5 at 5.3 eV, 1.1 at 6.5 eV, 2.3 at 7.1 eV and 1.8 at 8.2 eV.", "The onsets share the error of HSE06's gap. In our tests on crystals other than halides to which it gave 4 to 6 eV, HSE06 missed 14 measured band gaps by 0.4 eV on average, nearly always too narrow, and 28 edges of absorption by as much, either way.", "The remaining notes are on the crystal's structure and ground state.", "Its volume ends 7% smaller than in the measured structure from which it began. The calculation leaves out thermal and zero-point expansion."]}, "run_times": {"this_property": ["HSE06 single point with band energies (57 atoms, 24 k-points, bands at 4 k-points): 32 s on 32 vCPUs (AMD EPYC).", "r²SCAN+rVV10 single point with independent-particle optics, 2 runs (57 atoms, 40 k-points): 27 s (1 k-point for the optics, 77 empty bands) and 4.9 min (125 empty bands) on 16 vCPUs (AMD EPYC).", "Together these used 1.7 vCPU-hours."]}}